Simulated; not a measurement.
{"formula": "NaClO3", "space_group": "P2_13", "property": "the electronic and static permittivities, Born charges and optical vibrations at Γ", "method": {"name": "the dielectric response, starting from the crystal as relaxed in r²SCAN0", "program": "our DFT code", "run_in": "r²SCAN0", "as_run": ["Our DFT code calculated the response to a field and the vibrations at Γ by perturbation theory in r²SCAN0, for the relaxed crystal. The force constants come from a coarser k-mesh than usual, and are corrected by the change that r²SCAN shows between the two."], "by_quantity": ["birefringence: r²SCAN0, of the electrons alone, at long wavelengths; in size", "refractive index: r²SCAN0, of the electrons alone, at long wavelengths"], "in_general": "Perturbation theory gives the electronic permittivity and, except in most magnets, the Born charges. Where it can't take the ground state's functional, another stands in. Harmonic vibrations give the ions' part. Against measurements, r²SCAN's electronic permittivity was typically 5% off (HSE06's 2%), at worst 31% high or 66% low, and the top frequency 3%. Across 120 crystals, r²SCAN's static permittivity was typically 4% off below 20, and 21% above. Our DFT code gives the electrons' response and force constants. A repeat uses VASP. Our own scripts take slopes where runs give only forces or Berry phases, impose symmetry and sum rules, find the modes, and apply Gonze and Lee's formulas."}, "notes": ["Our DFT code calculated the response to a field and the vibrations at Γ by perturbation theory in r²SCAN0, for the relaxed crystal. The force constants come from a coarser k-mesh than usual, and are corrected by the change that r²SCAN shows between the two."], "values": {"electronic_permittivity": 2.22, "static_permittivity": 4.9, "refractive_index": 1.49, "birefringence": 0, "lowest_optical_vibration_at_Γ_in_cm⁻¹": 73, "highest_vibration_at_Γ_without_the_longitudinal_shift_in_cm⁻¹": 1066, "highest_vibration_at_Γ_with_the_longitudinal_shift_in_cm⁻¹": 1111}, "structure": {"cell": {"a": 6.499}, "sites": [["Na", "4a", 0.0705, 0.0705, 0.0705], ["Cl", "4a", 0.4144, 0.4144, 0.4144], ["O", "12b", -0.0013, 0.199, 0.4084]], "relaxed_in": "r²SCAN0", "starting_structure": "a measured one from the Crystallography Open Database"}, "notes_on_the_results": {"notes": ["Electronic permittivity ε∞, with the ions held: 2.22. Well below the gap and above the vibrations, the mean gives a refractive index of 1.490.", "Born charges in e, as means over directions: Na +1.14, Cl +2.33 (principal values +1.42, +2.78 and +2.78), O −1.16 (principal values −2.02, −0.77 and −0.68).", "Static permittivity, with the ions free and the cell held: 4.90. Of the 2.68 that the ions add to the mean, 0.98 comes from the vibration at 156 cm⁻¹ (kinetic energy 47% Na and 44% O), 0.45 from that at 83 cm⁻¹ (53% O, 28% Na and 19% Cl) and 0.36 from that at 193 cm⁻¹ (58% Na, 31% O and 11% Cl). The polar vibrations' mean frequency, weighted by what each adds and taken over inverse squares, is 142 cm⁻¹.", "Optical vibrations at Γ, without the longitudinal shift, run from 73 to 1066 cm⁻¹, and number 57. The lowest one's kinetic energy is 50% O, 28% Cl and 22% Na, and the highest one's 63% O and 37% Cl. With the field that a long polar wave brings, the highest frequency in any direction is 1111 cm⁻¹."]}, "run_times": {"this_calculation": ["Our DFT code, r²SCAN0 DFPT Γ-point phonons with their ground state (20 atoms, 3×3×3 k-mesh): 11 min on 32 vCPUs (AMD EPYC).", "Our DFT code, r²SCAN DFPT Γ-point phonons with their ground state, 2 runs (20 atoms): 33 s (3×3×3 k-mesh) and 52 s (32 k-points) on 16 vCPUs (AMD EPYC).", "Our DFT code, r²SCAN0 single point (20 atoms, 3×3×3 k-mesh): 17 s on 16 vCPUs (AMD EPYC).", "Our DFT code, r²SCAN0 DFPT permittivity and Born charges with their ground state (20 atoms, 3×3×3 k-mesh): 86 s on 32 vCPUs (Intel Xeon).", "Together these used 7.2 vCPU-hours."]}}